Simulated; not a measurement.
{"formula": "Ca6Ni2Sn", "space_group": "Immm", "property": "electric field gradients and quadrupole couplings", "method": {"name": "r²SCAN", "program": "our DFT code", "known_error": "In our tests on 74 crystals, 83 quadrupole couplings of various elements lay typically 10% from the measured ones, and within 25% four times in five, though small ones can be far off."}, "notes": ["The gradients are for atoms at rest. Vzz is the tensor's principal value of largest size. A coupling is the size of eQVzz/h, for the isotope's tabulated quadrupole moment Q (Stone, IAEA, INDC(NDS)-0833, 2021). A site's number counts its element's sites in the structure's order.", "Spin–orbit coupling is left out, which can move the gradients at and beside Sn. In our tests it moved some heavy elements' by next to nothing, and Bi's in Bi₂Se₃ by over half."], "caution": "Some of these results are doubtful; see the notes after them.", "structure": {"cell": {"a": 9.709, "b": 9.869, "c": 10.533}, "sites": [["Ca", "8l", 0, 0.295, 0.235], ["Ca", "8m", 0.196, 0, 0.1763], ["Ca", "8n", 0.2899, 0.3158, 0], ["Ni", "4g", 0, 0.1178, 0], ["Ni", "4i", 0, 0, 0.3914], ["Sn", "2b", 0, 0.5, 0.5], ["Sn", "2d", 0.5, 0, 0.5]], "relaxed_in": "r²SCAN", "starting_structure": "a calculated one from the Alexandria database"}, "values": {"sites": {"Ca1": {"Vzz_1e21_V_per_m2": 1.75, "asymmetry": 0.21, "Vzz_axis": "along a", "isotope": "43Ca", "quadrupole_coupling_size_MHz": 1.72, "highest_NQR_line_MHz": 0.367}, "Ca2": {"Vzz_1e21_V_per_m2": -1.32, "asymmetry": 0.22, "Vzz_axis": "towards a neighbouring Ni", "isotope": "43Ca", "quadrupole_coupling_size_MHz": 1.31, "highest_NQR_line_MHz": 0.278}, "Ca3": {"Vzz_1e21_V_per_m2": -1.75, "asymmetry": 0.15, "Vzz_axis": "at 28° to its shortest bond (to Ni)", "isotope": "43Ca", "quadrupole_coupling_size_MHz": 1.73, "highest_NQR_line_MHz": 0.369}, "Ni1": {"Vzz_1e21_V_per_m2": 0.98, "asymmetry": 0.39, "isotope": "61Ni", "quadrupole_coupling_size_MHz": 3.84, "highest_NQR_line_MHz": 1.97}, "Ni2": {"Vzz_1e21_V_per_m2": 0.96, "asymmetry": 0.72, "isotope": "61Ni", "quadrupole_coupling_size_MHz": 3.75, "highest_NQR_line_MHz": 2.03}, "Sn1": {"Vzz_1e21_V_per_m2": -4.45, "asymmetry": 0.74}, "Sn2": {"Vzz_1e21_V_per_m2": 10.2, "asymmetry": 0.38}}}, "ground_state": {"method": "r²SCAN", "program": "our DFT code", "energy_above_hull_meV_per_atom": 67, "magnetic_order": "none"}, "notes_on_the_results": {"notes": ["The gradient at Ni1 and Ni2 is less sure than the known error says. In our repeats of gradients over 0.3 × 10²¹ V/m² that passed our other checks, our DFT code's and VASP's sizes differed by over a quarter at 17 of 48 sites of Ni and 12 of 44 of Ir, against 4% of all others.", "At Ni1, Ni2, Sn1 and Sn2, a coarser mesh of k-points may change the gradient by up to a quarter, or by 0.04 × 10²¹ V/m² where it is small."]}, "run_times": {"this_property": ["Our DFT code, r²SCAN single point with electric field gradients, 2 runs (18 atoms): 22 s (192 k-points) and 63 s (384 k-points) on 16 vCPUs (Intel Xeon)."]}}